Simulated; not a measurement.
{"formula": "Zr4MnN2", "space_group": "Cmcm", "property": "magnetocrystalline anisotropy and orbital moments", "method": {"name": "r²SCAN with spin–orbit coupling, in the projected form, by second variation, summed by tetrahedra", "program": "dft", "known_error": "On 20 ferromagnetic metals in our tests, given their measured structures and orders, it had the measured easy direction for 16 and the anisotropy constant within a factor of two for 10, but another order can reverse its sign. r²SCAN has no unique form for spins that can tilt. On 60 random magnets with small cells, in the DFT code but with smearing, older PAW data and coarser k-meshes, the spin–orbit part in its multicollinear form, which we trust less, differed from the projected form's by a median of 21%, and had the other sign for 6. In the projected form, second variation came within 10% of self-consistent runs for 56 of the 58 of those that had both."}, "notes": ["The anisotropy is for 0 K, and includes the dipolar energy. We haven't tested the orbital moments against measurements.", "An element's sites are numbered as they come in the structure.", "The remaining notes are on the crystal's structure and ground state.", "r²SCAN can give a metal moments that are too large, or that the real one lacks, and can choose the wrong order."], "structure": {"cell": {"a": 3.319, "b": 11.178, "c": 11.697}, "sites": [["Zr", "4a", 0, 0, 0], ["Zr", "4c", 0, 0.4253, 0.25], ["Zr", "8f", 0, 0.2652, 0.6091], ["Mn", "4c", 0, 0.1078, 0.25], ["N", "8f", 0, 0.3659, 0.0586]], "relaxed_in": "r²SCAN", "starting_structure": "a calculated one from the Alexandria database"}, "values": {"anisotropy_constant_MJ_per_m3": 0.02, "anisotropy_energy_meV_per_magnetic_atom": 0.014, "easy_axis": "c", "hard_axis": "b", "direction_is_clear_of_the_k_point_error": false, "orbital_moments_μB": {"spins along c": {"Zr2": -0.012, "Zr3": -0.005, "Mn": 0.002}, "spins along a": {"Zr2": -0.007, "Zr3": -0.006, "Mn": 0.004}}}, "ground_state": {"method": "r²SCAN", "program": "dft", "energy_above_hull_meV_per_atom": 61, "magnetic_order": "antiferromagnetic"}, "notes_on_the_results": {"notes": ["In the calculated order, spins are parallel out to 5.83 Å, and opposed in all of the Mn–Mn pairs at 6.33 Å and in none at 6.64 Å. The real crystal's pattern can be another.", "Spin–orbit coupling is added to the collinear state by second variation. In r²SCAN the spin moments within atomic spheres are Zr2 ±0.18, Zr3 ±0.11, Mn ±3.09, N ±0.03 μB.", "The easiest direction comes out as c. Spins along a cost 0.0138 meV per magnetic atom more, and along b, the hardest, 0.1356. The barrier between the first two is K = 0.0204 MJ/m³, to within about 0.0157 from the k-points and how they are summed. K is too near its error, so which direction is easier isn't settled.", "In meV per magnetic atom, the energy along a less that along c is made of +0.077 from spin–orbit coupling in second variation with smearing, −0.021 from removing the smearing and −0.042 from the dipolar fields between the atoms (without a sample's shape). Half the change in each element's spin–orbit energy is Zr −0.002, Mn +0.075, N +0.002. That splits what two elements cause together equally between them, and would add up to the first part if second order were exact.", "Orbital moments are means over a site's atoms, projected on orthogonalised (Löwdin) atomic orbitals, in second variation, and positive where parallel to the atom's spin.", "The dipolar part is summed over the spin density of the run without spin–orbit coupling. It leaves out each atom's field on itself, taking an atom to be all the points that lie nearest to it. With touching spheres as the atoms, it would be −0.037 meV per magnetic atom, in place of −0.042.", "In its projected form, r²SCAN sees the spin density only along the direction that is being tested, so a tilt of the spins away from that direction has no exchange field.", "The finest k-mesh has 1,536 points. The directions' energies are summed on it by tetrahedra, which have no smearing but converge more slowly with the k-mesh. The density, the spin and orbital moments and the elements' shares have a Gaussian smearing of 0.1 eV. The PAW data and the cutoff, of 561 eV, are the defaults of the DFT code."]}, "run_times": {"this_property": ["r²SCAN single point (14 atoms, 192 k-points, spin-polarised): 42 s on 8 vCPUs (Intel Xeon).", "NumPy and SciPy, dipolar sum over the spin density: 6 s on 8 vCPUs (Intel Xeon).", "r²SCAN single point with force-theorem magnetic anisotropy, continued from the converged state, 2 runs (14 atoms, 192 k-points, spin-polarised): 1.7 min and 6.2 min (1,536-point k-mesh for the non-self-consistent bands) on 8 vCPUs (Intel Xeon).", "Together these used 69 vCPU-minutes."]}}